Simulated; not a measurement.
{"formula": "HoCu4Ag", "space_group": "F-43m", "property": "Bader charges", "method": {"name": "r²SCAN, with Bader's analysis of the density", "program": "our DFT code", "known_error": "In our tests on ten compounds of lanthanides with 4f in the core, our DFT code's charge on the lanthanide was 0.03 to 0.08 e higher than VASP's, and no other element's differed by more."}, "notes": ["A Bader charge is not an oxidation state: in a salt it's usually smaller, and in an alloy it also counts how the atoms share the space.", "Our own script averages the atoms' charges, and gives any maximum of the density on a bond between two like atoms of a non-metal or metalloid to those atoms.", "Electrons between the atoms, as in an electride, count as an atom's unless the density has a maximum there.", "The remaining notes are on the crystal's structure and ground state.", "Ho is calculated as trivalent, with its 4f electrons held in the core, so their moment and levels are left out. Its PAW file is pslibrary's, regenerated with an added f projector that was set by agreement with VASP."], "structure": {"cell": {"a": 7.054}, "sites": [["Ho", "4a", 0, 0, 0], ["Cu", "16e", 0.624, 0.624, 0.624], ["Ag", "4c", 0.25, 0.25, 0.25]], "relaxed_in": "r²SCAN", "starting_structure": "a calculated one from the Materials Project"}, "values": {"mean_charges_e": {"Ho": 1.57, "Cu": -0.29, "Ag": -0.4}, "mean_basin_volumes_Å3": {"Ho": 14.8, "Cu": 13.6, "Ag": 18.7}}, "ground_state": {"method": "r²SCAN", "program": "our DFT code", "energy_above_hull_meV_per_atom": 0, "magnetic_order_without_4f_moments": "none"}, "repeats": [{"of": "Bader's analysis", "report": ["The program critic2 divided VASP's r²SCAN density of our DFT code's structure among the atoms by Bader's method.", "Bader charges, in e, as each element's mean: Ho +1.50, Cu −0.28 and Ag −0.39.", "The f projector that our DFT code uses for Ho was set by agreement with VASP, so the two codes aren't wholly independent here."]}], "run_times": {"this_property": ["Our DFT code, r²SCAN single point with Bader charges (6 atoms, 1,024 k-points): 12 s on 4 vCPUs (AMD EPYC)."]}}